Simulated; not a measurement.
{"formula": "NdTa3O9", "space_group": "P2_1/m", "property": "elastic stiffness", "method": {"name": "r²SCAN, from the stresses under strains of about 1% with the atoms relaxed, at 0 K", "program": "our DFT code", "known_error": "In our tests of r²SCAN on semiconductors and insulators without moments, the bulk modulus was typically 6% from the measured one (167 crystals), and the shear modulus 4%, mostly too high (57)."}, "notes": ["The constants are the independent ones, in Voigt's notation, with x along a and y in the plane of a and b.", "The first three moduli are a polycrystal's, as Hill's means of Reuss's and Voigt's bounds, and they give the sound speeds and the Debye temperature. The hydrostatic bulk modulus is a single crystal's, in the limit of zero pressure. The minimum conductivity is Cahill's estimate of what vibrations alone would carry in the same solid fully disordered, at high temperature, and isn't the crystal's.", "An elastically stable crystal can still have unstable vibrations.", "With 4f held in the core, any softening from those electrons' order or their response to a strain is left out. In our tests on 19 such crystals of trivalent lanthanides, eight of them elements, the bulk modulus was typically 4% from the measured one.", "The values leave out spin–orbit coupling.", "The remaining notes are on the crystal's structure and ground state.", "Nd is calculated as trivalent, with its 4f electrons held in the core, so their moment and levels are left out. Its PAW file is pslibrary's, regenerated with an added f projector that was set by agreement with VASP.", "The gap in r²SCAN is usually too narrow, but the 4f levels that are left out, above all Pr's and Tb's, can really lie inside a wide gap, and make the real one narrower still.", "The ground state's values with spin–orbit coupling are our DFT code's without it, plus the changes that VASP finds in r²SCAN, since our DFT code can't add it with our PAW files that hold 4f electrons in the core."], "caution": "The crystal's structure or ground state is in some doubt; see the notes after the results.", "structure": {"cell": {"a": 5.404, "b": 7.546, "c": 8.217, "beta": 92.43}, "sites": [["Nd", "2e", 0.0333, 0.25, 0.4341], ["Ta", "2a", 0, 0, 0], ["Ta", "4f", 0.4739, 0.0073, 0.6992], ["O", "2e", 0.0866, 0.25, 0.9842], ["O", "2e", 0.3523, 0.25, 0.6608], ["O", "2e", 0.441, 0.25, 0.3116], ["O", "4f", 0.1544, 0.5558, 0.7869], ["O", "4f", 0.2662, 0.5377, 0.467], ["O", "4f", 0.3179, 0.5495, 0.1217]], "relaxed_in": "r²SCAN", "starting_structure": "a measured one from the Crystallography Open Database"}, "values": {"bulk_modulus_GPa": 146, "shear_modulus_GPa": 93.1, "young_modulus_GPa": 230, "poisson_ratio": 0.24, "elastically_stable": true, "elastic_constants_GPa": {"C11": 261, "C12": 57.9, "C13": 123, "C22": 382, "C23": 36.6, "C33": 246, "C44": 65.7, "C55": 116, "C66": 87.5, "C15": -0.4, "C25": 13.5, "C35": -0.3, "C46": -2.8}, "density_g_per_cm3": 8.25, "hydrostatic_bulk_modulus_GPa": 146, "bulk_modulus_bounds_GPa": [146, 147], "shear_modulus_bounds_GPa": [87.6, 98.7], "universal_anisotropy_index": 0.64, "bulk_over_shear_modulus": 1.57, "young_moduli_along_x_y_z_GPa": [195, 367, 188], "linear_compressibilities_along_x_y_z_per_TPa": [2.11, 2.05, 2.71], "longitudinal_sound_speed_km_per_s": 5.73, "transverse_sound_speed_km_per_s": 3.36, "mean_sound_speed_km_per_s": 3.73, "debye_temperature_K": 473, "minimum_lattice_thermal_conductivity_W_per_m_K": 1.3}, "ground_state": {"method": "r²SCAN", "program": "our DFT code", "energy_above_hull_meV_per_atom": 0, "magnetic_order_without_4f_moments": "none"}, "notes_on_the_results": {"notes": ["The remaining notes are on the crystal's structure and ground state.", "Learned potentials relaxed some other structures of this formula and put them higher, and DFT didn't calculate them, so one may still be lower."]}, "run_times": {"this_property": ["Our DFT code, r²SCAN relaxation in a fixed cell for the elastic constants, 6 runs (26 atoms, 60 k-points): from 48 s to 5.8 min (both of those: 5 steps) on 4 vCPUs, summing to 11 min.", "Our DFT code, r²SCAN relaxation in a fixed cell for the elastic constants, 3 runs (26 atoms, 60 k-points): from 18 s (3 steps) to 56 s (6 steps) on 16 vCPUs (AMD EPYC), summing to 96 s.", "Together these used 71 vCPU-minutes."]}}